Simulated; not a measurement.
{"formula": "FeSi", "space_group": "P2_13", "property": "a calculation that gave no result", "of": "the paramagnet's gap, local moment and mass enhancement, from its frontier d bands alone", "method": {"name": "DMFT on the frontier bands, starting from the crystal as relaxed in r²SCAN", "program": "Quantum ESPRESSO 7.5", "settings": {"bands": "r2scan", "kelvin": 600}, "in_general": "Dynamical mean-field theory, by quantum Monte Carlo without magnetic order, on only the r²SCAN d bands at the Fermi level, which must stand apart. U and J come from the constrained RPA, raised by 15% (PBEsol's by 30%) where only some d orbitals count. Only density–density terms are kept. Correlations between atoms, spin–orbit coupling and other bands, which may narrow a gap, are left out. Quantum ESPRESSO gives the bands, our DFT code U and J, w2dynamics the impurity's solution, and TRIQS the lattice sums. Our own scripts choose the bands, run the loop, fit the self-energy, and derive gaps, masses and γ."}, "notes": ["Its times may leave out other runs that it had begun."], "structure": {"cell": {"a": 4.445}, "sites": [["Fe", "4a", 0.1109, 0.1109, 0.1109], ["Si", "4a", 0.4052, 0.4052, 0.4052]], "relaxed_in": "r²SCAN", "starting_structure": "a calculated one from the Materials Project"}, "notes_on_the_results": {"notes": ["In r²SCAN without spin, other bands cross Fe's d bands or pass the Fermi level beside them, so neither some of its d orbitals nor all five can be treated alone. Its states at the Fermi level are mostly of four d orbitals. Bands from beneath, largely Fe's other d states, cross or mix with their bands in 99% of the zone, about 1.8 eV below the Fermi level. Bands from above, largely Fe's other d states, cross or mix with their bands in 96% of the zone, about 1.4 eV below the Fermi level. Bands from beneath, with little of Fe's d character, cross or mix with all five orbitals' bands in 46% of the zone. Bands from above, with little of Fe's d character, cross or mix with all five orbitals' bands in 54% of the zone."]}, "run_times": {"this_calculation": ["Quantum ESPRESSO, r²SCAN ground state and orbital-projected bands (8 atoms): 68 s on 16 vCPUs (AMD EPYC)."]}}